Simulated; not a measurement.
{"formula": "Mn3NbO8", "space_group": "Cc", "property": "Bader charges", "method": {"name": "r²SCAN+U (U = 1.7 eV on Mn), with Bader's analysis of the density", "program": "our DFT code", "known_error": "In our tests on over 100 crystals, our DFT code's and VASP's mean charges of an element differed by 0.01 e in the median, and by about 0.3 e at most, in perchlorates, where our DFT code's match a calculation with all the electrons."}, "notes": ["Sites are numbered by element in the order of the structure's list, and are given only where an element's atoms differ by 0.05 e or more.", "A Bader charge is not an oxidation state: in a salt it's usually smaller, and in an alloy it also counts how the atoms share the space.", "Our own script averages the atoms' charges, and gives any maximum of the density on a bond between two like atoms of a non-metal or metalloid to those atoms.", "The remaining notes are on the crystal's structure and ground state.", "In our tests on oxides, the gap in r²SCAN with a U missed measured ones by 0.5 eV on average, and was about as often too wide as too narrow.", "r²SCAN+U can choose the wrong magnetic order, or give one to a crystal that really has none."], "structure": {"cell": {"a": 5.881, "b": 9.875, "c": 9.25, "beta": 92.34}, "sites": [["Mn", "4a", 0, 0.0824, 0], ["Mn", "4a", 0.002, 0.4165, 0.5008], ["Mn", "4a", 0.255, 0.1712, 0.5026], ["Nb", "4a", 0.2453, 0.3386, 0.7839], ["O", "4a", 0.0037, 0.0852, 0.3838], ["O", "4a", 0.0328, 0.2563, 0.6139], ["O", "4a", 0.2203, 0.4825, 0.6299], ["O", "4a", 0.2439, 0.3355, 0.3989], ["O", "4a", 0.2575, 0.0017, 0.0954], ["O", "4a", 0.2672, 0.1692, 0.8778], ["O", "4a", 0.4627, 0.259, 0.6234], ["O", "4a", 0.4946, 0.0878, 0.3928]], "relaxed_in": "r²SCAN+U (U = 1.7 eV on Mn)", "starting_structure": "a calculated one from the Materials Project"}, "values": {"mean_charges_e": {"Mn": 1.95, "Nb": 2.86, "O": -1.09}, "charges_of_unlike_sites_e": {"Mn1": 1.85, "Mn2": 2.0, "Mn3": 1.99, "O1": -1.15, "O2": -1.03, "O3": -1.09, "O4": -1.04, "O5": -1.04, "O6": -1.15, "O7": -1.06, "O8": -1.14}, "mean_basin_volumes_Å3": {"Mn": 7.1, "Nb": 9.2, "O": 12.9}}, "ground_state": {"method": "r²SCAN+U", "program": "our DFT code", "energy_above_hull_meV_per_atom": 82, "magnetic_order": "antiferromagnetic"}, "run_times": {"this_property": ["Our DFT code, r²SCAN+U single point with Bader charges (48 atoms, 90 k-points, spin-polarised): 7.1 min on 16 vCPUs (AMD EPYC)."]}}